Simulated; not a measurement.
{"formula": "MgGa2O4", "space_group": "Imma", "property": "Seebeck coefficient against doping and temperature", "of": {"carriers": "holes"}, "method": {"name": "Boltzmann equation at a constant relaxation time, on r²SCAN's bands with spin–orbit coupling", "program": "The DFT code and BoltzTraP2 26.3.1", "known_error": "In our only tests with gaps over 1 eV in r²SCAN, on three oxides and TiCoSb, whose gaps reach 2.2 eV, it fell short of all 14 measured coefficients, typically by a third."}, "notes": ["BoltzTraP2 interpolated the bands from 305 k-points that symmetry leaves distinct, and misses further points near the edges by about 2 meV.", "Each mass is that of one parabolic band with as many holes and the same conductivity or Seebeck coefficient.", "While one sign of carrier conducts, the coefficient depends on how the relaxation time changes with energy, and not on its length. The second set of values has scattering in proportion to the density of states, which in doped crystals missed measurements by more, nearly always falling short, and sometimes had the wrong sign.", "Doping only moves the Fermi level in the static crystal's bands, which is crude at 10²¹ per cm³. Phonon drag and polarons are left out, and whether the crystal can be so doped or so heated isn't calculated.", "The remaining notes are on the crystal's structure and ground state.", "The gap in r²SCAN is typically 20 to 30% too narrow, by our tests."], "caution": "Some of these results are doubtful; see the notes after them.", "values": {"net_doping_per_cm3": [1e+18, 1e+19, 1e+20, 1e+21], "seebeck_coefficient_microvolt_per_K": {"300 K": [673, 475, 281, 120], "600 K": [795, 597, 400, 218], "900 K": [869, 671, 474, 282]}, "seebeck_coefficient_with_scattering_by_density_of_states_microvolt_per_K": {"300 K": [611, 413, 219, 48], "600 K": [709, 511, 313, 127], "900 K": [780, 582, 384, 194]}, "seebeck_coefficient_by_axis_microvolt_per_K": {"a": {"300 K": [660, 462, 267, 100], "600 K": [768, 570, 373, 190], "900 K": [842, 644, 446, 256]}, "b": {"300 K": [762, 564, 369, 202], "600 K": [888, 690, 493, 299], "900 K": [944, 746, 548, 351]}, "c": {"300 K": [718, 520, 327, 164], "600 K": [839, 641, 444, 254], "900 K": [895, 696, 498, 303]}}, "conductivity_over_relaxation_time_1e18_per_ohm_m_s": {"300 K": [0.015, 0.15, 1.5, 12], "600 K": [0.0099, 0.099, 0.98, 8.7], "900 K": [0.0073, 0.073, 0.73, 6.9]}, "conductivity_over_relaxation_time_by_axis_1e18_per_ohm_m_s": {"a": {"300 K": [0.037, 0.37, 3.5, 26], "600 K": [0.02, 0.2, 2.0, 17], "900 K": [0.013, 0.13, 1.3, 12]}, "b": {"300 K": [0.0017, 0.018, 0.18, 2.3], "600 K": [0.0025, 0.025, 0.25, 2.6], "900 K": [0.0027, 0.027, 0.27, 2.8]}, "c": {"300 K": [0.0072, 0.072, 0.72, 7.7], "600 K": [0.0069, 0.069, 0.69, 6.8], "900 K": [0.006, 0.06, 0.6, 5.9]}}, "fermi_level_below_the_valence_band_top_eV": {"300 K": [-0.14, -0.08, -0.02, 0.06], "600 K": [-0.36, -0.24, -0.12, 0.01], "900 K": [-0.6, -0.42, -0.24, -0.06]}, "conductivity_mass_in_electron_masses": {"300 K": [1.8, 1.9, 1.9, 2.4], "600 K": [2.8, 2.8, 2.9, 3.2], "900 K": [3.9, 3.9, 3.9, 4.1]}, "seebeck_mass_in_electron_masses": {"300 K": [4.0, 4.0, 4.1, 4.5], "600 K": [5.2, 5.2, 5.2, 5.6], "900 K": [6.1, 6.1, 6.2, 6.3]}, "highest_power_factor_over_relaxation_time_1e10_W_per_m_K2_s": {"300 K": 17, "600 K": 41, "900 K": 55}, "doping_at_that_power_factor_per_cm3": {"300 K": 7e+20, "600 K": 1e+21, "900 K": 1e+21}, "seebeck_coefficient_at_that_power_factor_microvolt_per_K": {"300 K": 139, "600 K": 218, "900 K": 282}, "gap_of_these_bands_eV": 3.45}, "structure": {"cell": {"a": 5.814, "b": 5.898, "c": 8.241}, "sites": [["Mg", "4c", 0.25, 0.25, 0.25], ["Ga", "4a", 0, 0, 0], ["Ga", "4e", 0, 0.25, 0.6347], ["O", "8h", 0, 0.009, 0.2375], ["O", "8i", 0.2359, 0.25, 0.0003]], "relaxed_in": "r²SCAN", "starting_structure": "a calculated one from the Materials Project"}, "ground_state": {"method": "r²SCAN", "program": "dft", "energy_above_hull_meV_per_atom": 6, "magnetic_order": "none"}, "notes_on_the_results": {"notes": ["The bands have a gap of 3.45 eV, against a gap of 3.45 eV without spin–orbit coupling.", "Within 0.3 eV of their top, the valence bands have maxima at Γ (one valley), at Γ (one valley, 0.15 eV lower), at a point near k = (0.38, 0, 0) (2 valleys, 0.20 eV lower), at the zone-boundary point k = (0.5, 0.5, 0) (2 valleys, 0.23 eV lower) and further off at other points. Here k is in the reciprocal axes of the conventional cell. Valleys with a barrier of under 15 meV between them count as one.", "The values without an axis are for grains of all orientations side by side. It can conduct under 5% as well along b as it does at best, so the coefficient there is of little use.", "The highest power factor is sought among the dopings of 10¹⁷ to 10²¹ per cm³ that give the coefficient the carriers' own sign, and leave the Fermi level within 0.5 eV of the gap. At 600 and 900 K it is still rising at one of those limits.", "The remaining notes are on the crystal's structure and ground state.", "The crystal lies 6 meV per atom above another structure of this formula, one from OQMD in space group P4_122."]}, "run_times": {"this_property": ["r²SCAN+SOC single point with band energies, 3 runs (14 atoms, 4×4×4 k-mesh): from 16 s (bands at 85 k-points) to 27 s (bands at 190 k-points) on 16 vCPUs (AMD EPYC), summing to 60 s.", "BoltzTraP2, band interpolation and Boltzmann transport (14 atoms, 12 bands, 305 irreducible k-points): 7 s on 4 vCPUs (AMD EPYC).", "BoltzTraP2, band interpolation and search for valleys (14 atoms, 12 bands, 305 irreducible k-points): 4 s on 4 vCPUs (AMD EPYC).", "Together these used 17 vCPU-minutes."]}}